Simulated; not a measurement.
{"formula": "CaMg3SiN4", "space_group": "I4_1/a", "property": "vacancy", "of": {"defect": "Si vacancy", "charge": 0}, "method": {"name": "r²SCAN supercell, relaxed in a fixed cell", "program": "dft", "known_error": "In 25 pure metals the vacancy's energy was 0.3 eV from the measured one on average and up to 1.1 eV off, and five vacancies other than O's in compounds with a gap were 0.2 to 1.1 eV too low; no alloy or metallic compound was checked, and of magnetic compounds only two oxides, whose O vacancies were 0.3 and 0.9 eV too high."}, "notes": ["Only the neutral defect was calculated, though in a crystal with a gap a charged one may cost less.", "The remaining notes are on the crystal's structure and ground state.", "The gap in r²SCAN is typically 20 to 30% too narrow, by our tests."], "structure": {"origin_choice": 2, "cell": {"a": 11.376, "c": 13.413}, "sites": [["Ca", "16f", 0.2255, 0.0148, 0.4037], ["Mg", "16f", 0.0067, 0.3841, 0.3221], ["Mg", "16f", 0.0155, 0.0886, 0.0605], ["Mg", "16f", 0.0294, 0.094, 0.5612], ["Si", "16f", 0.0399, 0.0693, 0.8032], ["N", "16f", 0.0398, 0.3992, 0.9137], ["N", "16f", 0.0539, 0.4289, 0.699], ["N", "16f", 0.0877, 0.4226, 0.1843], ["N", "16f", 0.0992, 0.42, 0.4537]], "relaxed_in": "r²SCAN", "starting_structure": "a measured one from the Crystallography Open Database"}, "values": {"formation_energy_with_its_atom_put_in_its_element_eV": null, "element_as": null, "change_of_net_moment_muB": null}, "ground_state": {"method": "r²SCAN", "program": "dft", "energy_above_hull_meV_per_atom": 0, "magnetic_order": "none"}, "notes_on_the_results": {"notes": ["Its energy isn't settled. Of the 30 atoms over 5.1 Å away, it moves 1 by more than the 0.5 Å that is allowed. The largest such move is Ca's 0.70 Å, so the supercell may be too small for it, or the crystal unstable. In a supercell of 72 atoms that repeats every 10.5 Å, the calculation gave 9.65 eV for the vacancy, against Si (space group Fd-3m). The cell's net moment changed by 2.00 μB. A lone vacancy's energy in this crystal may be very different, so nothing here counts as a value. A learned potential (PET-OMat) gave DFT its first guess. Ten further starting structures for DFT had a new bond or two between the vacancy's anions, or one anion moved into the empty site. Those gave no clearly lower form."]}, "run_times": {"this_property": ["The learned potential PET-OMat, relaxations of a supercell with a vacancy (71 atoms, 1 defect position): 77 s on 16 vCPUs (AMD EPYC).", "r²SCAN relaxation in a fixed cell, 18 runs (2×2×2 k-mesh): from 14 s (72 atoms, 7 steps) to 1.9 min (71 atoms, spin-polarised, 8 steps) on 16 vCPUs, summing to 20 min.", "r²SCAN single point, 34 runs: from 9 s (72 atoms, 16 k-points) to 93 s (71 atoms, 2×2×2 k-mesh, spin-polarised) on 16 vCPUs, summing to 25 min.", "r²SCAN single point (72 atoms, 2×2×2 k-mesh): 20 s on 4 vCPUs (Intel Xeon).", "Together these used 12 vCPU-hours.", "Its runs, timed or not, include those on the perfect crystal, but not any shared ones behind its element's energy."]}}